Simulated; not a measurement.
{"formula": "TiCo2Al3", "space_group": "P4/mmm", "property": "barrier to an atom's migration", "of": {"atom": "Al", "mechanism": "interstitial", "path": "the easiest"}, "method": {"name": "a search for hops in the learned potential PET-OMat, which gave no path to be calculated in r²SCAN", "program": "UPET 0.3.1 and ASE 3.30", "known_error": "For self-interstitials in our tests, plain r²SCAN was within 0.06 eV of the measured barrier in four pure metals, and 0.8 eV above it in platinum."}, "notes": ["The search ran in the learned potential PET-OMat, in a supercell of 72 atoms that repeats every 10.2 Å, with the crystal's lattice held. The interstitial and its saddles were then relaxed again in a cell of 288 atoms (15.2 Å), whose energies are given.", "Within one search, any second potential only recalculates the energies, with no atom moved, and its figures aren't given here.", "The remaining notes are on the crystal's structure and ground state.", "r²SCAN puts the magnetic metals Cr, Fe and Co too low in energy beside many of their compounds, so one that has been made can seem unstable, most of all where that element is among its competing phases.", "r²SCAN can give a metal moments that are too large, or that the real one lacks, and can choose the wrong order."], "caution": "Some of these results are doubtful; see the notes after them.", "values": {"barrier_eV": null}, "structure": {"cell": {"a": 2.837, "c": 9.638}, "sites": [["Ti", "1a", 0, 0, 0], ["Co", "2g", 0, 0, 0.352], ["Al", "1d", 0.5, 0.5, 0.5], ["Al", "2h", 0.5, 0.5, 0.2065]], "relaxed_in": "r²SCAN", "starting_structure": "a calculated one from the Alexandria database"}, "ground_state": {"method": "r²SCAN", "program": "dft", "energy_above_hull_meV_per_atom": 40, "magnetic_order": "antiferromagnetic"}, "notes_on_the_results": {"notes": ["No barrier is given, since in the learned potential PET-OMat the extra Al takes a site of Co and pushes that atom out, which would then move on in its place.", "The interstitial can rest in several forms. Form A is at (0.00, 0.00, 0.37), with 2 Co at 2.25 to 2.59 Å and 8 Al at 2.53 to 2.72 Å (1 atom of Co has moved 2.1 Å). Form B, which is 1.09 eV higher, is at (0.00, 0.00, 0.11), with 1 Ti at 2.29 Å, 1 Co at 2.31 Å and 4 Al at 2.42 Å (1 atom of Ti has moved 1.2 Å). Form C, which is 1.43 eV higher, is a pair of Al atoms 2.21 Å apart that share one Al2 site. Form D, which is 1.56 eV higher, is at (0.50, 0.50, 0.00), with 2 Al at 2.27 Å and 4 Ti at 2.33 Å.", "Energies are counted from the interstitial's lowest form. The interstitial's lowest hops are one from form B to form C, in which 2 atoms move together, by 1.11 and 1.07 Å, with its saddle at 1.50 eV; one from form C to form D, in which 2 atoms move together, by 2.14 and 1.07 Å, at 2.20 eV; one from form A to form A, in which 2 atoms move together, by 2.37 and 2.37 Å, at 2.29 eV; one from form A to form A, of 2.55 Å along c, at 2.29 eV; one from form A to form A, in which 2 atoms move together, by 2.39 and 2.37 Å, at 2.37 eV in the smaller cell. A saddle that is given only for the smaller cell couldn't be followed into the larger. Of 35 candidate hops, 22 were followed to a saddle, and 13 of those proved to be several hops in a row. The search dropped 8 of the 35 beforehand, for lying over about 5 eV halfway or for sliding to another resting place.", "As the potential relaxes them, without DFT, the hops that it followed to a saddle cross the crystal in the ab plane at 1.50 eV, which fails a check and may be far off. That figure doesn't count as a value. Every barrier, place, length and energy here, but the perfect crystal's, comes from structures that the learned potential relaxed and DFT didn't.", "The remaining notes are on the crystal's structure and ground state.", "In its magnetic order, a distortion strains the crystal by up to 0.8%, which is averaged out in the structure that is given."]}, "run_times": {"this_property": ["The learned potential PET-OMat, relaxations and nudged elastic bands for an interstitial's hops, then single points of the smaller cell in MACE-MPA-0 (73 atoms, at least 22 paths, minima and saddles relaxed again with 289 atoms): 4.2 h on 16 vCPUs (AMD EPYC)."]}}